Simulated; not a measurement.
{"formula": "CaPd2In", "space_group": "P6_3/mmc", "property": "orbital make-up of the electronic states", "method": {"name": "r²SCAN, with Löwdin's projections of the states", "program": "our DFT code", "known_error": "In our tests on 61 crystals, our DFT code and VASP agreed within 0.05 eV on a centre and 1 point on a share nine times in ten, but another choice of orbitals often changes a share by 10 to 60% of itself, and typically moves a centre by 0.1 eV, or by 0.3 for an early metal's d and 0.7 for a metal's p."}, "notes": ["Our DFT code projects the states on free atoms' orbitals, made orthogonal by Löwdin's method, and our own script averages over energy, so counts and shares are approximate.", "A shell's centre is the mean energy of the middle 80% of its filled states, over all its element's atoms, and its marks are the means around their 10% and 90% points. Its count includes its share of the bonds, so a formally empty shell has one too.", "Energies are from the Fermi level, and states are counted down to −12 eV, or −17 for In 5s and In 5p. A shell may have gaps between its marks, so its centre is a mean and needn't be a level. Weight in a distant band can pull a mark far out, and the centre too.", "Densities of states are of both spins, and are converged to about 5%, except beside narrow peaks and in dips. Those at the Fermi level are averaged over about 0.1 eV, so beside a steep edge they take in its tail.", "The rest of the states lies in shells that aren't named, such as most elements' outer s, or in no orbital, as between the atoms. Most metals' empty p shells aren't projected on, so their neighbours' counts and shares take in part of that weight.", "The empty d shell of Ca is projected on for the shares, and not for the counts.", "The d shell of Ca is wide enough to take in part of the neighbours' states, so its weight at the Fermi level can be too high.", "These states are calculated without spin–orbit coupling, which would split In 5p."], "caution": "The crystal's structure or ground state is in some doubt; see the notes after the results.", "structure": {"cell": {"a": 4.581, "c": 9.104}, "sites": [["Ca", "2c", "1/3", "2/3", 0.25], ["Pd", "4f", "1/3", "2/3", 0.5773], ["In", "2a", 0, 0, 0]], "relaxed_in": "r²SCAN", "starting_structure": "a calculated one from the Open Quantum Materials Database"}, "values": {"filled_shells": {"Pd 4d": {"electrons_per_atom": 9.5, "centre_eV": -2.9, "lower_mark_eV": -4.0, "upper_mark_eV": -1.8}, "In 5s": {"electrons_per_atom": 1.4, "centre_eV": -5.74, "lower_mark_eV": -7.3, "upper_mark_eV": -1.2}, "In 5p": {"electrons_per_atom": 2.2, "centre_eV": -2.78, "lower_mark_eV": -4.5, "upper_mark_eV": -0.4}}, "states_at_the_fermi_level_per_eV_per_atom": 0.41, "mean_states_per_eV_per_atom_in_ranges_from_the_fermi_level": {"−1.5 to 0 eV": 0.39, "−0.3 to 0 eV": 0.38, "0 to 0.3 eV": 0.43, "0 to 1.5 eV": 0.42}, "shares_at_the_fermi_level_percent": {"In 5p": 38, "Pd 4d": 21, "Ca 3d": 17, "In 5s": 5, "the rest": 20}, "states_at_the_fermi_level_per_eV_per_atom_of_its_element": {"Ca 3d": 0.27, "Pd 4d": 0.17, "In 5s": 0.075, "In 5p": 0.62}}, "ground_state": {"method": "r²SCAN", "program": "our DFT code", "energy_above_hull_meV_per_atom": 10, "magnetic_order": "none"}, "notes_on_the_results": {"notes": ["Within 1.5 eV of the Fermi level the density of states, per eV and atom and averaged over about 0.1 eV, is highest (0.56) at +0.50 eV. Within 1.5 eV of the Fermi level it is lowest (0.28) at +1.35 eV.", "The remaining notes are on the crystal's structure and ground state.", "Learned potentials relaxed some other structures of this formula and put them higher, and DFT didn't calculate them, so one may still be lower."]}, "run_times": {"this_property": ["Our DFT code, r²SCAN single point with density of states, 2 runs (8 atoms, 324 k-points, 2,312-point k-mesh for the density of states): 37 to 44 s each on 4 vCPUs (AMD EPYC).", "Of these, the runs added for the analysis of the shells (methods run: r²SCAN) used 2.9 vCPU-minutes.", "Of these, the runs added for the analysis of the Fermi level (methods run: r²SCAN) used 2.5 vCPU-minutes.", "A calculation may also rest on runs that weren't added for it."]}}